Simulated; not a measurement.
{"formula": "Ca3TeO4Br2", "space_group": "Amm2", "property": "band gap under pressure", "method": {"name": "r²SCAN, from cells of slightly less and more volume with the shape and atoms relaxed, at 0 K", "program": "dft", "known_error": "In our tests of r²SCAN on nine mostly stiff crystals without moments, the gap's dE/d ln V was on average 1.0 eV from the measured one and its dE/dP 7 meV per GPa, though a soft crystal's error per GPa can be many times that."}, "notes": ["The slopes leave out spin–orbit coupling, which can change them.", "The remaining notes are on the crystal's structure and ground state.", "The gap in r²SCAN is typically 20 to 30% too narrow, by our tests."], "values": {"gap_slope_with_pressure_meV_per_GPa": -54.3, "gap_slope_with_log_volume_eV": 2.02, "least_direct_gap_slope_with_log_volume_eV": 1.78, "hydrostatic_bulk_modulus_GPa": 37.2}, "structure": {"cell": {"a": 5.499, "b": 5.511, "c": 12.599}, "sites": [["Ca", "2a", 0, 0, 0], ["Ca", "2a", 0, 0, 0.325], ["Ca", "2b", 0.5, 0, 0.504], ["Te", "2b", 0.5, 0, 0.8449], ["Br", "2a", 0, 0, 0.637], ["Br", "2b", 0.5, 0, 0.1494], ["O", "8f", 0.2655, 0.2346, 0.9059]], "relaxed_in": "r²SCAN", "starting_structure": "a calculated one, made by putting other elements into a structure from the Materials Project or the Crystallography Open Database and relaxing it with the learned potential PET-OMat"}, "ground_state": {"method": "r²SCAN", "program": "dft", "energy_above_hull_meV_per_atom": 0, "band_gap_eV": 4.07, "band_gap_with_spin_orbit_eV": 4.05, "magnetic_order": "none"}, "notes_on_the_results": {"notes": ["With 2% less and more volume (steps of 0.02 in ln V), and the shape and atoms relaxed, the pressure changes by +0.79 and −0.70 GPa, which is a bulk modulus of 37.2 GPa. Each 1% of volume changes a by 0.16%, b by 0.19% and c by 0.65%.", "The r²SCAN gap changes by −39 meV when squeezed and by +42 meV when stretched, so dE/d ln V is 2.02 eV and dE/dP is −54.3 meV per GPa.", "The least direct gap changes by −34 meV when squeezed and by +37 meV when stretched, so its dE/d ln V is 1.78 eV and its dE/dP is −47.9 meV per GPa."]}, "run_times": {"this_property": ["r²SCAN relaxation in a fixed cell, 6 runs (10 atoms, 200 k-points): from 7 s to 49 s (both of those: 4 steps) on 16 vCPUs, summing to 2.2 min.", "r²SCAN single point with band energies, 3 runs (10 atoms, bands at 48 k-points): from 18 s (75 k-points) to 19 s (48 k-points) on 4 vCPUs (Intel Xeon), summing to 56 s.", "Together these used 39 vCPU-minutes."]}}